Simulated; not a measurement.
{"formula": "In6TeO12", "space_group": "R-3", "property": "point defect", "of": {"defect": "interstitial H"}, "method": {"name": "r²SCAN supercell at one k-point, searched from several starting structures in PBEsol, corrected for its size, and set against HSE06's band edges", "program": "VASP 6.6.1, with our DFT code for the band edges and the permittivity, and pydefect 0.10.1 for the correction", "known_error": "Hydrogen's levels were 0.07 eV from measured ones on average in eight semiconductors; formation energies were 0.5 eV off for Schottky and Frenkel pairs, nearly all in halides, and a like calculation of neutral oxygen vacancies was 0.8 eV off."}, "notes": ["Charges from +1 to −1 were calculated, in a supercell of 76 atoms whose images lie 9.5 Å apart. There, at one mean-value k-point, away from Γ, VASP relaxed twelve defect structures with PBEsol, and then, with r²SCAN, the best at each charge that the defect held. A relaxation stops, often at its first step in the second functional, once it is predicted to gain under 4 meV more in the first or 8 meV in the second, and that gain is counted. One that runs out of steps may have up to 50 meV left. The size correction (after Kumagai and Oba) uses a static permittivity of 14.0 to 15.0 by axis.", "Only its likeliest places were calculated, so a lower one may have been missed. Only the nearest neighbours are listed, so longer bonds may be left out. HSE06 often makes so wide a gap too narrow, by a few tenths of an eV or, in the widest, by over 2 eV, so levels may lie further from one edge or both than is given, and one just inside the true gap may be missed. The edges' error also passes into the formation energies of charged states, and of those with a shallow or localised carrier.", "The remaining notes are on the crystal's structure and ground state.", "The gap of an oxide of Zn, Cd, In or tetravalent Sn in r²SCAN is often half the real one."], "caution": "Some of these results are doubtful; see the notes after them.", "structure": {"cell": {"a": 9.479, "c": 9.016}, "sites": [["In", "18f", 0.0361, 0.2507, 0.6447], ["Te", "3a", 0, 0, 0], ["O", "18f", 0.0221, 0.2207, 0.3962], ["O", "18f", 0.0272, 0.1839, 0.8842]], "relaxed_in": "r²SCAN", "starting_structure": "a calculated one from the Materials Project"}, "values": {"host_band_gap_eV": 2.87, "stable_charges": [1, 0], "transition_levels": [{"charges": "+1/0", "above_valence_band_eV": 2.86, "below_conduction_band_eV": 0.01, "kind": "shallow donor"}], "formation_energy_with_fermi_level_at_valence_band_top_eV": {"+1": -1.83, "0": 1.02}, "formation_energy_with_fermi_level_in_mid_gap_eV": -0.4, "growth_for_these_energies": {"favours_the_defect": "most", "chemical_potentials_from_elements_at_0_K_eV": {"H": -0.88}, "in_equilibrium_with": ["solid In₂O₃ from the Materials Project", "solid In₂TeO₆ from the Materials Project", "solid InO(OH) from the Materials Project", "solid In₂(TeO₃)₃ from the Materials Project"]}}, "ground_state": {"method": "r²SCAN", "program": "our DFT code", "energy_above_hull_meV_per_atom": 4, "magnetic_order": "none"}, "notes_on_the_results": {"notes": ["Aligned by the mean electrostatic potential, HSE06's valence-band top lies 0.75 eV below r²SCAN's, and its conduction-band bottom 0.21 eV above r²SCAN's, whose gap is 1.90 eV with the supercell's settings. These values leave out spin–orbit coupling, which hardly changes the ground state's gap. Unless it is said below, a deep level stays put while those edges move, so its depth changes by that edge's shift.", "The level (+1/0) is shallow: no deeper state of its electron was found by a search that began in PBEsol, and a hydrogen-like model with a calculated band mass of 0.22 free-electron masses binds it by roughly 0.014 eV.", "At a charge of +1, it has 1 O at 0.99 Å.", "These energies put the crystal 4 meV per atom above its competing phases of other formulas, which is within the functional's error, so it is taken as level with them, which narrows the chemical potentials' range or fixes them. From H₂ gas at 1000 K and 1 bar, whatever else that would form, H⁺ costs −2.00 eV with the Fermi level at the valence-band top.", "With the Fermi level at the valence-band top, the formation energy is 6.04 eV at a charge of −1. By these runs that charge is never stable, and in a larger cell the defect may not keep it.", "H₂ and O₂ are taken as no richer than at 1000 K and 1 bar, and all else is at 0 K. Steam and hydrogen's other gaseous compounds are counted only as solids at 0 K, so in a crystal that hydrogen reduces easily the true formation energy is higher. With the Fermi level less than 1.83 eV above the valence-band top its energy is below zero, so it would form until it had pushed the Fermi level back."]}, "run_times": {"this_property": ["Our DFT code, HSE06 single point with band energies (19 atoms, 54 k-points, bands at 2 k-points): 71 s on 16 vCPUs (AMD EPYC).", "Our DFT code, r²SCAN single point with band energies (19 atoms, 100 k-points, bands at 4 k-points): 13 s on 4 vCPUs (AMD EPYC).", "Our DFT code, r²SCAN DFPT Γ-point phonons, permittivity and Born charges with their ground state (19 atoms, 81 k-points, further k-points of its own for the field's response): 58 s on 16 vCPUs (AMD EPYC).", "pydefect, finite-size charge corrections, 12 runs: 2 to 3 s each on 4 vCPUs (AMD EPYC), summing to 30 s.", "Its runs, timed or not, include those on the perfect crystal, and any on an element, but not those behind its hull of competing phases."]}}